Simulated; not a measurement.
{"formula": "Ba2Sc2Sb2S", "space_group": "I4/mmm", "property": "magnetic moments under pressure", "method": {"name": "r²SCAN+rVV10, from cells of slightly less and more volume with the shape and atoms relaxed, at 0 K", "program": "dft", "known_error": "In our tests of r²SCAN on three strongly magnetic metals, the net moment's fall with pressure was within 12% of the measured one in two of them, but three times too small in YFe₂, and in 29 crystals whose d ln m/d ln V was 1 or more, another meta-GGA found no magnetic order in half, and typically differed by a factor of two in the rest."}, "notes": ["The values leave out spin–orbit coupling."], "caution": "Some of these results are doubtful; see the notes after them.", "structure": {"cell": {"a": 4.903, "c": 17.602}, "sites": [["Ba", "4e", 0, 0, 0.1748], ["Sc", "4c", 0, 0.5, 0], ["Sb", "4e", 0, 0, 0.3846], ["S", "2a", 0, 0, 0]], "relaxed_in": "r²SCAN+rVV10", "starting_structure": "a calculated one from the Alexandria database"}, "values": {"log_moment_slope_with_log_volume": null, "hydrostatic_bulk_modulus_GPa": 42.0}, "ground_state": {"method": "r²SCAN+rVV10", "program": "dft", "energy_above_hull_meV_per_atom": 49, "magnetic_order": "ferromagnetic", "kind_of_order_is_decided_in_this_method": false}, "notes_on_the_results": {"notes": ["With 2% less and more volume (steps of 0.02 in ln V), and the shape and atoms relaxed, in the same magnetic order, the pressure changes by +0.78 and −0.90 GPa, which is a bulk modulus of 42.0 GPa. Each 1% of volume changes a by 0.24% and c by 0.53%.", "The integral of the spin density's size, which is 0.18 μB per atom, changes by −63.60% when squeezed and by +5.73% when stretched. Those make no single slope, as where the spin state changes. The squeezed side alone gives a d ln m/d ln V of 31.80 and the stretched side 2.87, and neither counts as a result.", "The remaining notes are on the crystal's structure and ground state.", "The magnetic order is undecided, since the lowest states are too close to rank with confidence. DFT often gives a metal weak moments that the real one lacks, so this one's may not be real."]}, "run_times": {"this_property": ["r²SCAN+rVV10 relaxation in a fixed cell, 9 runs (7 atoms, 392 k-points, spin-polarised): from 7 s (1 step) to 41 s (4 steps) on 16 vCPUs, summing to 3.2 min."]}}